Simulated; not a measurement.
{"fragment": "SiH3", "formula": "SiH3", "face": "ScSi(010)", "about": "Part of a network of reactions for the thermal atomic layer deposition of ScSi on itself. The slab was cut from the crystal at rev-vdW-DF2's lattice (a = 3.975, b = 9.870, c = 3.658 Å), and is 7.6 Å thick, with its lowest 50% of atoms held and Sc and Si outermost. In rev-vdW-DF2 it had the lowest surface energy of 26 endings of 9 low-index faces that aren't polar, each in its smallest cell, at chemical potentials midway between those of the film's equilibria with its two neighbouring solids. In rev-vdW-DF2's tests of this slab with Cl, CO and an adatom, a finer k-mesh than the energies' moved an energy of adsorption by up to 0.01 eV (0.6%), a wider cell (where the site was the same) by 0.007 eV (0.3%), and more held layers by 0.02 eV (1.1%), where the percentages are of those energies' mean size. Its low work function can bring the program's warning of density in the vacuum, but 7.5 Å more vacuum moved the energies of HN(CH₃)₂, CH₃ and Br by at most 0.001 eV (0.1% of their binding).", "method": "Plane-wave PAW DFT. rev-vdW-DF2 made the structures and vibrations, from starts that learned potentials proposed, and r²SCAN+rVV10, optB88-vdW and RPBE are single points on those structures. optB88-vdW is close kin to rev-vdW-DF2, so their agreement shows little, and RPBE has no dispersion, so it binds large fragments too weakly. A star marks what is adsorbed. Each fragment is alone in its cell on a clean face, where a film that grows is crowded and rough. Energies are electronic, with no zero-point energy unless they say so. The slab is Sc32Si32, with its lowest 32 atoms held, in a cell of 1.16 nm² by 25 Å, with a dipole correction. Its k-mesh is 2×2 shifted for structures and 3×3 for energies, which are extrapolated from a Gaussian smearing of 0.2 eV. Each energy had a search for lower electronic states. rev-vdW-DF2's also tested for a magnet, and the other methods have spin only where it found one. Free molecules and solids were relaxed in rev-vdW-DF2 too, in cells and meshes of their own, and each method has one cutoff for them and the slab. Atoms count as bonded within 1.22 times the sum of their covalent radii plus 0.1 Å, and hollows of different stacking aren't told apart. Wavenumbers are with the slab held still, so by the reduced mass the stretch of a bond to one of its atoms is too low, by up to about half where that atom is much the lighter.", "search": "The learned potential PET-MAD relaxed 32 starts, which were made by docking it at random sites. It then tried 16 changes to the lowest. Another learned potential relaxed 96 more starts. DFT relaxed 5 of the proposed structures.", "known_errors": ["Against 9 binding energies of H, O and small molecules on Ru, Rh and Ir, derived from measurements, the mean absolute error was 0.33 eV (29% of the mean size) in rev-vdW-DF2, 0.49 (43%) in r²SCAN+rVV10, 0.33 (29%) in optB88-vdW and 0.29 (25%) in RPBE. In rev-vdW-DF2, all of them were too strong. RPBE's error is mostly that of NH₃ and two alkanes, which it binds too weakly or not at all. In rev-vdW-DF2, 7 differences between them of over 0.2 eV (0.61 on average) were 25% off, and 100% had the right sign. So rev-vdW-DF2 missed our pass mark (0.2 eV and 25%, with differences under 50% off and 85% right in sign). Trends between faces are barely tested. No measured case had a halogen, a precursor or a large ligand, or was on Mo or a compound.", "A random 75 early fragments were searched again, about three times as hard and from another seed. In rev-vdW-DF2 that found a state over 0.1 eV lower (3% of a mean formation energy) in 6 of them, by at most 0.8 eV. The larger ones among them had had about 50 to 65 starts on PET-MAD, where later ones have 112."], "first_starts_that_became_something_else_on_PET-MAD": {"SiH2* + H*": 1}, "formation_energy_eV": {"reaction": "SiH4(g) → SiH3* + 0.5 H2(g)", "rev-vdW-DF2": -0.97, "r²SCAN+rVV10": -1.01, "optB88-vdW": -1.01, "RPBE": -0.63, "range": "0.38 eV, 42% of their mean size (0.04 eV without RPBE)", "signs": "agree"}, "in_rev-vdW-DF2": {"bonded": "Si to 2 Sc; H to 1 Sc", "bonds_to_the_slab_Å": {"Si1–Sc(s)": [2.82, 3.0], "H4–Sc(s)": [2.09]}, "own_bonds_Å": {"Si1–H2": 1.51, "Si1–H3": 1.51, "Si1–H4": 1.57}, "bader_charge_e": -0.69, "bader_charges_e": {"Si1": 1.35, "H2": -0.66, "H3": -0.67, "H4": -0.71}, "work_function_eV": {"clean": 2.93, "with_it": 3.61}, "d_band_centre_of_the_bonded_atoms_when_clean_eV": 1.38, "largest_move_of_a_slab_atom_Å": 0.12, "wavenumbers_cm-1": "53 132 197 271 362 509 847 900 1070 1772 2025 2032", "poses_and_their_eV_above_it_on_the_structures_mesh": [["Si to 2 Sc; H to 1 Sc", 0.0], ["Si to 2 Sc; H to 1 Sc", 0.11], ["Si to 2 Sc and 1 Si; H to 1 Sc (×2)", 0.37], ["Si to 4 Sc and 1 Si; H to 2 Sc (×2)", 0.39]], "structure_Å": "Si1 0.00 0.00 2.41; H2 -0.87 0.79 3.36; H3 0.88 -0.82 3.33; H4 -1.05 -1.13 2.15; Sc(s) 1.07 1.20 0.09; Sc(s) -1.31 -1.40 0.09"}, "run_times": ["a search for a fragment's poses with the learned potential PET-MAD (68 atoms): 79 s on 16 vCPUs (Intel Xeon).", "relaxations with a learned potential, and not DFT (68 atoms): 10 s on one shared H100.", "rev-vdW-DF2 relaxation of a slab, 6 runs (64 to 68 atoms): 38 to 92 s each on 16 vCPUs (AMD EPYC, Intel Xeon).", "rev-vdW-DF2 single point on a slab, with a search for lower electronic states, 3 runs (64 to 68 atoms): 26 to 242 s each on 16 vCPUs (AMD EPYC, Intel Xeon).", "r²SCAN+rVV10 single point on a slab, with a search for lower electronic states, 2 runs (64 to 68 atoms): 99 to 348 s each on 16 vCPUs (AMD EPYC, Intel Xeon).", "optB88-vdW single point on a slab, with a search for lower electronic states, 2 runs (64 to 68 atoms): 34 to 57 s each on 16 vCPUs (AMD EPYC).", "RPBE single point on a slab, with a search for lower electronic states, 2 runs (64 to 68 atoms): 29 to 48 s each on 16 vCPUs (AMD EPYC, Intel Xeon).", "rev-vdW-DF2 force constants of an adsorbate by finite differences in the DFT code (68 atoms): 250 s on 16 vCPUs (AMD EPYC)."]}